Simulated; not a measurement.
{"formula": "Mn2GeSe4", "space_group": "I-42m", "property": "magnetic ground state among collinear orders", "method": {"name": "r²SCAN+rVV10", "program": "dft", "known_error": "On insulators without a U in our tests, it told rightly whether a magnet has a net moment or is an antiferromagnet in 124 of 135, missed measured ordered moments by 0.4 μB on average, and gave an order to 9 of 22 that really have none. Its competing phases and elements may have used any of our builds. Put on one zero, their energies agreed within 0.13 meV per atom in nine of ten, but about one magnetic run in fifty ended in another state."}, "notes": ["The moments are spins alone, and a site's is that within a sphere whose radius is about 0.4 of its atom's shortest bond.", "Without a U, the gap in r²SCAN+rVV10 of a compound with moments on an open d shell can be several times too narrow."], "caution": "Some of these results are doubtful; see the notes after them.", "values": {"magnetic_order": "antiferromagnetic", "kind_of_order_is_decided_in_this_method": true, "net_moment_μB_per_formula_unit": 0.0, "site_moments_μB": {"Mn": [4.19, -4.19]}, "list_of_orders": [{"order": "the ground state's order (spins opposed in all of the Mn–Mn pairs at 4.20 Å and all at 5.20 Å)", "energy_meV_per_magnetic_atom": -88}, {"order": "spins opposed in all of the Mn–Mn pairs at 4.20 Å and none at 5.20 Å", "energy_meV_per_magnetic_atom": -82}, {"order": "spins opposed in half of the Mn–Mn pairs at 4.20 Å and none at 5.20 Å", "energy_meV_per_magnetic_atom": -52}, {"order": "spins opposed in half of the Mn–Mn pairs at 4.20 Å and half at 5.20 Å", "energy_meV_per_magnetic_atom": -46}, {"order": "parallel spins", "energy_meV_per_magnetic_atom": 0}]}, "structure": {"cell": {"a": 5.802, "c": 10.651}, "sites": [["Mn", "4d", 0, 0.5, 0.25], ["Ge", "2a", 0, 0, 0], ["Se", "8i", 0.2479, 0.2479, 0.1143]], "relaxed_in": "r²SCAN+rVV10", "starting_structure": "a calculated one from the Alexandria database"}, "ground_state": {"method": "r²SCAN+rVV10", "program": "dft", "energy_above_hull_meV_per_atom": 23}, "notes_on_the_results": {"notes": ["By their coarse meshes of k-points, the list's energies can be several meV off.", "Another structure of this formula, a measured one (COD 1536321) in space group Pnma, lies 21 meV per atom below the crystal.", "Spins are opposed in all of the Mn–Mn pairs at 4.10 Å and in all at 5.33 Å. The spins form alternating (101) layers, 2.5 Å apart.", "This is the lowest state found from seven collinear starts. The list's distances and energies, per Mn, are from rougher runs with fewer k-points, on the structure relaxed from parallel spins. With the two compared states relaxed and with the full k-points, this state lies 98 meV per Mn below parallel spins. The list leaves out further states, from −46 up."]}}